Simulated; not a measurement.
{"formula": "La4AlSn3", "space_group": "Pmm2", "property": "orbital make-up of the electronic states", "method": {"name": "r²SCAN, with Löwdin's projections of the states", "program": "our DFT code", "known_error": "In our tests on 61 crystals, our DFT code and VASP agreed within 0.05 eV on a centre and 1 point on a share nine times in ten, but another choice of orbitals often changes a share by 10 to 60% of itself, and typically moves a centre by 0.1 eV, or by 0.3 for an early metal's d and 0.7 for a metal's p."}, "notes": ["Our DFT code projects the states on free atoms' orbitals, made orthogonal by Löwdin's method, and our own script averages over energy, so counts and shares are approximate.", "A shell's centre is the mean energy of the middle 80% of its filled states, over all its element's atoms, and its marks are the means around their 10% and 90% points. Its count includes its share of the bonds, so a formally empty shell has one too.", "Energies are from the Fermi level, and states are counted down to −12 eV, or −17 for La 5d, Al 3p, Sn 5s and Sn 5p. A shell may have gaps between its marks, so its centre is a mean and needn't be a level. Weight in a distant band can pull a mark far out, and the centre too.", "Densities of states are of both spins, and are converged to about 5%, except beside narrow peaks and in dips. Those at the Fermi level are averaged over about 0.1 eV, so beside a steep edge they take in its tail.", "The rest of the states lies in shells that aren't named, such as most elements' outer s, or in no orbital, as between the atoms. Most metals' empty p shells aren't projected on, so their neighbours' counts and shares take in part of that weight.", "The d shell of La is wide enough to take in part of the neighbours' states, so its weight in the filled states and at the Fermi level can be too high.", "The f shell of La is empty in the free atom, so its count is mixed in from other states, and its weight in the filled states and at the Fermi level depends much on the projection.", "These states are calculated without spin–orbit coupling, which would split Sn 5p."], "caution": "The crystal's structure or ground state is in some doubt; see the notes after the results.", "structure": {"cell": {"a": 4.429, "b": 4.779, "c": 11.985}, "sites": [["La", "1a", 0, 0, 0], ["La", "1b", 0, 0.5, 0.4921], ["La", "1c", 0.5, 0, 0.7149], ["La", "1d", 0.5, 0.5, 0.2187], ["Al", "1a", 0, 0, 0.2817], ["Sn", "1b", 0, 0.5, 0.7711], ["Sn", "1c", 0.5, 0, 0.4287], ["Sn", "1d", 0.5, 0.5, 0.9392]], "relaxed_in": "r²SCAN", "starting_structure": "a calculated one from the Alexandria database"}, "values": {"filled_shells": {"La 5d": {"electrons_per_atom": 2.1, "centre_eV": -1.57, "lower_mark_eV": -5.4, "upper_mark_eV": -0.3}, "La 4f": {"electrons_per_atom": 0.1, "centre_eV": -1.36, "lower_mark_eV": -4.1, "upper_mark_eV": -0.2}, "Al 3p": {"electrons_per_atom": 2.1, "centre_eV": -1.58, "lower_mark_eV": -5.3, "upper_mark_eV": -0.5}, "Sn 5s": {"electrons_per_atom": 1.3, "centre_eV": -7.39, "lower_mark_eV": -8.8, "upper_mark_eV": -4.8}, "Sn 5p": {"electrons_per_atom": 2.8, "centre_eV": -2.12, "lower_mark_eV": -4.5, "upper_mark_eV": -0.9}}, "states_at_the_fermi_level_per_eV_per_atom": 0.52, "mean_states_per_eV_per_atom_in_ranges_from_the_fermi_level": {"−1.5 to 0 eV": 0.73, "−0.3 to 0 eV": 0.48, "0 to 0.3 eV": 0.68, "0 to 1.5 eV": 0.88}, "shares_at_the_fermi_level_percent": {"La 5d": 70, "Sn 5p": 15, "La 4f": 5, "Al 3p": 5, "Sn 5s": 1, "the rest": 5}, "states_at_the_fermi_level_per_eV_per_atom_of_its_element": {"La 5d": 0.72, "La 4f": 0.054, "Al 3p": 0.21, "Sn 5s": 0.009, "Sn 5p": 0.2}}, "ground_state": {"method": "r²SCAN", "program": "our DFT code", "energy_above_hull_meV_per_atom": 39, "magnetic_order": "antiferromagnetic"}, "notes_on_the_results": {"notes": ["Within 1.5 eV of the Fermi level the density of states, per eV and atom and averaged over about 0.1 eV, is highest (2.07) at the upper end of that range. Within 1.5 eV of the Fermi level it is lowest (0.47) at −0.15 eV.", "The remaining notes are on the crystal's structure and ground state.", "DFT often gives a metal weak moments that the real one lacks, so this one's may not be real."]}, "run_times": {"this_property": ["Our DFT code, r²SCAN single point with density of states (16 atoms, 192 k-points, 630-point k-mesh for the density of states, spin-polarised): 4.2 min on 16 vCPUs (AMD EPYC)."]}}